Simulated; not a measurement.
{"formula": "ScAlF6", "space_group": "Fm-3m", "property": "band gap under pressure", "method": {"name": "r²SCAN, from cells of slightly less and more volume with the shape and atoms relaxed, at 0 K", "program": "our DFT code", "known_error": "In our tests of r²SCAN on nine mostly stiff crystals without moments, the gap's dE/d ln V was on average 1.0 eV from the measured one and its dE/dP 7 meV per GPa, though a soft crystal's error per GPa can be many times that."}, "notes": ["The remaining notes are on the crystal's structure and ground state.", "The gap of a halide in r²SCAN is typically 25 to 35% too narrow, by our tests."], "values": {"gap_slope_with_pressure_meV_per_GPa": 60.0, "gap_slope_with_log_volume_eV": -6.9, "least_direct_gap_slope_with_log_volume_eV": -6.9, "hydrostatic_bulk_modulus_GPa": 115}, "structure": {"cell": {"a": 7.626}, "sites": [["Sc", "4a", 0, 0, 0], ["Al", "4b", 0.5, 0.5, 0.5], ["F", "24e", 0.2636, 0, 0]], "relaxed_in": "r²SCAN", "starting_structure": "a calculated one, made by putting other elements into a structure from the Materials Project or the Crystallography Open Database and relaxing it with the learned potential PET-OMat"}, "ground_state": {"method": "r²SCAN", "program": "our DFT code", "energy_above_hull_meV_per_atom": 0, "band_gap_eV": 7.34, "magnetic_order": "none"}, "repeats": [{"of": "a calculation under pressure", "report": ["This is VASP's calculation of the response to pressure, in r²SCAN, after the crystal was relaxed again.", "Under pressure: with 2% less and more volume (steps of 0.02 in ln V), and the shape and atoms relaxed, the pressure changes by +2.42 and −2.24 GPa, which is a bulk modulus of 116 GPa.", "The r²SCAN gap changes by +138 meV when squeezed and by −139 meV when stretched, so dE/d ln V is −6.93 eV and dE/dP is 59.5 meV per GPa.", "The gap stays direct, so the least direct gap has the same slope.", "To allow for noise, this repeat takes a kink 1.5 times as large as a first run would. It may leave a strained cell's shape less fully relaxed, and doesn't refine its search for the band edges."], "run_times": {"this_calculation": ["The learned potential PET-OMat, finite-difference Hessian to precondition DFT's relaxation, 4 runs (8 atoms): 8 to 9 s each on 4 vCPUs (AMD EPYC), summing to 33 s."]}}], "notes_on_the_results": {"notes": ["With 2% less and more volume (steps of 0.02 in ln V), and the shape and atoms relaxed, the pressure changes by +2.40 and −2.20 GPa, which is a bulk modulus of 115 GPa.", "The r²SCAN gap changes by +138 meV when squeezed and by −138 meV when stretched, so dE/d ln V is −6.90 eV and dE/dP is 60.0 meV per GPa.", "The gap stays direct, so the least direct gap has nearly the same slope."]}, "run_times": {"this_property": ["Our DFT code, r²SCAN relaxation in a fixed cell, 3 runs (8 atoms, 7×7×7 k-mesh): from 7 s (2 steps) to 14 s (3 steps) on 4 vCPUs (AMD EPYC), summing to 30 s.", "Our DFT code, r²SCAN single point with band energies, 3 runs (8 atoms, 5×5×5 k-mesh, bands at 20 k-points): 5 to 6 s each on 4 vCPUs (AMD EPYC), summing to 16 s.", "Together these used 3.1 vCPU-minutes."]}}